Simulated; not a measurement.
{"formula": "Ti2Al0.5Sn0.5C", "space_group": "P6_3/mmc", "property": "random alloy", "of": {"alloy": "Ti2Al1-xSnxC", "x": 0.5}, "method": {"name": "r²SCAN on a special quasirandom cell of 64 atoms, at 0 K and without the entropy of mixing", "program": "The DFT code, and icet 4.0 for the arrangement", "known_error": "We have no test on such alloys, and in our tests on eight alloys of two metals, the mixing energy missed the measured or fitted one by 17 meV per atom on average, and by 48 in Cu–Au."}, "notes": ["Neither end member was found to have moments, and the cell was calculated without spin.", "The distances are means over each shared site's 12 nearest atoms.", "r²SCAN puts grey tin, the reference for Sn, about 0.1 eV per atom too far below white tin, the metal (against the real difference in Mehl et al., arXiv:2010.07168). So a metal's formation energy can be about 0.1 eV too high for each Sn atom, as our fit to measured intermetallics also finds, with a wide scatter. That changes its energy above the hull only where elemental Sn is a competing phase."], "values": {"mixing_energy_meV_per_atom": -25.9, "interaction_parameter_eV_per_shared_site": -0.415, "formation_energy_eV_per_atom": -0.822, "density_g_per_cm3": 5.24, "volume_Å3_per_atom": 14.31, "volume_above_vegards_law_percent": -0.4, "mean_nearest_neighbour_distances_Å": {"Ti–Al": 2.91, "Ti–Sn": 2.93, "Al–Al": 3.02, "Al–Sn": 3.1, "Sn–Sn": 3.2}}, "structure": {"cell": {"a": 3.102, "c": 13.738}, "sites": [["Ti", "4f", "1/3", "2/3", 0.5823], [{"Al": 0.5, "Sn": 0.5}, "2c", "1/3", "2/3", 0.25], ["C", "2a", 0, 0, 0]], "relaxed_in": "r²SCAN", "starting_structure": "one between the relaxed Ti2AlC and Ti2SnC, both begun in the structure of Ti2AlC, which is a calculated one from the Materials Project"}, "ground_state": {"method": "r²SCAN", "program": "dft", "energy_above_hull_meV_per_atom": 0}, "notes_on_the_results": {"notes": ["Among measured and predicted phases the hull is of Ti6Al2SnC3 (Cmcm) and Ti6AlSn2C3 (Cmcm), and lies 23 meV per atom below the end members in this structure, from which the mixing energy is taken. The alloy lies below that hull.", "The mixing energy takes the end members on the cell's own k-points, and would be −25.6 meV per atom with them on their usual meshes. In our tests on small cells of metals, the k-points left errors of up to 4 meV per atom in the mixing energy.", "The structure is the supercell's average, in Ti2AlC's symmetry, and the atoms lie up to 0.13 Å from its sites. A learned potential took the relaxation's first steps, and DFT finished it.", "The formation energy is relative to ω-Ti (lower in r²SCAN than its usual form), fcc Al, grey Sn and graphite.", "Another structure of this formula, one from our own calculations in space group Pmmn, lies 4 meV per atom above the crystal, which counts as a tie, and has nearly the same volume."]}, "run_times": {"this_property": ["r²SCAN single point, 5 runs (8 atoms): from 3 s (432 k-points, light settings) to 11 s (128 k-points, spin-polarised) on 4 vCPUs, summing to 36 s.", "r²SCAN relaxation (8 atoms, 432 k-points, 6 steps): 10 s on 4 vCPUs (Intel Xeon 6975P-C).", "r²SCAN single point with band energies (8 atoms, 507 k-points, bands at 164 k-points): 7 s on 4 vCPUs (AMD EPYC 9R45).", "The learned potential PET-MAD, first guess at the structure, which DFT may not use (8 atoms): 11 s on 4 vCPUs (AMD EPYC).", "r²SCAN single point, 5 runs (8 atoms): from 6 s (363 k-points, spin-polarised, light settings) to 20 s (1,024 k-points) on 4 vCPUs (Intel Xeon), summing to 60 s.", "r²SCAN single point, 3 runs: from 27 s (8 atoms, 864 k-points) to 5.8 min (64 atoms, 108 k-points) on 16 vCPUs (Intel Xeon), summing to 6.7 min.", "r²SCAN relaxation (8 atoms, 432 k-points, 6 steps): 23 s on 4 vCPUs (Intel Xeon).", "r²SCAN relaxation, 2 runs: 11 s (8 atoms, 1,024 k-points, 5 steps) and 3.5 min (64 atoms, 60 k-points, 4 steps) on 16 vCPUs (Intel Xeon).", "r²SCAN single point with band energies (8 atoms, 441 k-points, bands at 164 k-points): 21 s on 4 vCPUs (Intel Xeon).", "The learned potential PET-MAD, relaxations of the shaken end members, with the choice of their supercell (64 atoms): 36 s on 4 vCPUs (AMD EPYC).", "icet and the learned potential PET-MAD, search for a special quasirandom structure, and its relaxation to start DFT from (64 atoms): 29 s on 4 vCPUs (AMD EPYC).", "Together these used 3.0 vCPU-hours.", "Its runs, timed or not, include those on its pure end members."]}}